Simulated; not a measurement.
{"material": "amorphous SiO₂/largely crystalline HfO₂ with an oxide layer of B, at 10.9×10¹⁴ cations/cm²", "family": "thinner and thicker dipole layers between amorphous silica and largely crystalline hafnia", "design": {"dopant": "B", "codopant": null, "share": 50, "cations": 12}, "added_cations_1e14_per_cm2": {"B": 10.88}, "method": "Learned potentials made this structure. NEP89 quenched the two films, and PET-MAD relaxed them, and then, with every mass set to 25 u, melted the middle of the stack at 5000 K, held it at 3200 K for 4.5 ps, cooled it to 1400 K in 9 ps and then to 100 K, and relaxed it. r²SCAN at 500 eV (PAW, Γ point, dipole correction) then relaxed it for up to 12 steps, towards 0.12 eV/Å. Atoms tagged 0 stayed where the potentials put them, and those tagged 2 moved as one body. The undoped stacks' and crystalline oxides' values were calculated beforehand in the DFT code, with the same PAW files. A threshold shift is the vacuum step of a blank, which is the same stack with a layer of HfO₂, less this stack's. The blank's layer has as many cations as this one. What HSE06 adds to the blank is taken from a blank with eight. No cell was tested for whether bonds still join the silica to the hafnia.", "check_against_measurements": "At this dose the method failed its check. With La, Al and Y, mean shifts from the blank were 0.37 V off, where predicting no shift gives 0.29, though the three came out in the measured order. From the stack with no layer, which wasn't the check's zero, they were 0.20 V off. The measured values were interpolated or scaled from other doses, and the other elements and quantities are unchecked at this one. No measured shift was compared for B.", "limits": "There is no silicon channel, gate metal or fixed charge, and the layer was put at the interface by hand. The potentials have no explicit long-range electrostatics. PET-MAD's energies favour large dipoles more than r²SCAN's do, so it probably exaggerates differences between layers. The slab's free faces can set its gap. The melt's height is fixed by an assumed volume for each oxide, which the added thickness mostly repeats.", "note": "This is one small glass. Its step scatters from glass to glass by 0.6 to 1.2 V, depending on the layer, so only the mean of many is a prediction. A state's shares are as the DFT code divides it among the atoms, and another division would give other shares.", "zero_of_the_shifts": "The blank only adds HfO₂ to HfO₂, which should shift nothing, yet its vacuum step lies 0.41 ± 0.05 V from that of the stack with no layer, for an unknown cause. So the zero of these shifts is unsure by about that much, and those from the blank were mostly more negative than the measured ones. This layer's mean shift is negative from the blank and positive from the stack with no layer, so the calculation doesn't show which way it moves a threshold.", "threshold_shift_of_all_cells_V": {"mean": -0.184, "standard_error": 0.105, "cells": 127, "mean_from_the_stack_with_no_layer": 0.22}, "r2SCAN": {"vacuum_step_hafnia_less_silica_eV": -1.385, "slab_gap_eV": 4.458, "highest_filled_state_shares": {"O": 0.94, "Si": 0.01, "Hf": 0.02, "B": 0.03}, "lowest_empty_state_shares": {"O": 0.39, "Si": 0.0, "Hf": 0.61, "B": 0.0}, "threshold_shift_V": -0.454, "largest_force_left_eV_per_angstrom": 0.346, "dopants": {"B": {"effective_coordination_number": 3.13, "oxygen_bond_angstrom": 1.382, "share_of_its_oxygens_on_Si": 0.32, "share_of_its_oxygens_on_Hf": 0.55}}, "Si_O_Si_bridges": 43, "oxygens_on_one_Si": 10, "O_O_bonds": 0}, "structure_from_the_learned_potentials": {"cell_angstrom": [10.5, 10.5, 30.0], "elements": "O O O O O Si Si O O O O O O O Si O O Si O O O Si Si Si Si O O Si O O O Si O Si O O O O O O O Si O O O Si O Si O O Si Si O O Si O Si O O Si Si O O O Si O Si O O Si O Si O O O O Hf Hf O Hf Hf O O O O O O O O Hf O O Hf Hf O Hf O Hf Hf O O O Hf O Hf Hf O Hf O Hf O O O O Hf O Hf Hf O Hf O Hf O Hf O O O O O O O O O O O O O O O Hf Hf Hf O O O B B O O B O B B B O B O O O O O O B O O B O O B O O B O B", "tags": "000100001100000111100001011101001111100100100110101111101101001110011110211212212211111222212122211111211222112122121222111211122212112221212112111111111111111111111111111111", "positions_angstrom": [[8.595, 2.858, 5.43], [7.49, 2.323, 7.74], [4.572, 2.184, 8.024], [1.725, 4.5, 14.527], [8.938, 7.068, 8.681], [7.246, 3.088, 6.331], [4.482, 1.883, 6.435], [7.182, 4.684, 6.614], [7.374, 3.639, 12.345], [4.923, 10.461, 9.629], [0.291, 10.341, 8.094], [3.583, 8.041, 5.978], [9.866, 8.601, 6.388], [5.073, 6.066, 6.542], [10.054, 2.414, 6.032], [5.843, 5.408, 13.763], [8.233, 4.807, 14.596], [4.836, 1.614, 9.552], [3.62, 2.032, 10.539], [5.875, 2.416, 5.751], [7.478, 7.368, 6.58], [3.532, 6.531, 6.582], [8.811, 2.454, 8.662], [4.727, 6.137, 10.641], [6.568, 6.095, 7.117], [8.258, 3.516, 9.765], [2.736, 9.371, 10.788], [3.544, 2.106, 12.157], [2.935, 6.519, 8.103], [0.286, 4.742, 12.268], [10.207, 0.818, 5.694], [3.209, 9.513, 6.566], [2.46, 3.262, 12.395], [2.424, 9.79, 12.33], [8.002, 8.193, 18.667], [7.227, 10.043, 14.609], [9.084, 1.164, 9.576], [2.65, 5.409, 5.768], [6.499, 6.269, 8.738], [6.069, 2.408, 10.261], [4.184, 0.282, 6.19], [2.167, 3.931, 6.309], [0.996, 5.651, 9.893], [8.343, 9.506, 8.207], [10.048, 2.59, 7.642], [7.843, 6.552, 9.765], [4.859, 2.516, 13.021], [9.527, 10.202, 9.104], [6.117, 5.147, 10.734], [0.786, 3.398, 5.606], [1.151, 3.734, 13.197], [9.064, 8.39, 11.51], [9.771, 9.389, 10.454], [4.597, 7.683, 9.963], [10.387, 5.79, 11.109], [2.064, 4.099, 7.944], [3.885, 9.158, 9.641], [0.886, 10.279, 12.612], [1.741, 9.798, 5.97], [6.958, 4.236, 13.816], [8.673, 8.107, 7.412], [3.147, 9.31, 8.168], [10.244, 7.281, 11.772], [2.866, 8.577, 13.3], [0.346, 0.794, 13.777], [3.262, 2.797, 5.905], [2.335, 5.307, 9.015], [7.678, 7.776, 10.832], [3.261, 0.617, 12.701], [6.958, 3.676, 10.773], [1.303, 0.534, 15.059], [0.245, 10.005, 6.504], [3.957, 2.675, 24.503], [2.755, 9.423, 20.424], [5.466, 4.654, 19.298], [1.515, 2.674, 24.564], [8.994, 0.96, 20.408], [2.665, 4.424, 24.138], [9.165, 7.923, 22.549], [5.499, 1.671, 17.069], [0.076, 6.173, 23.039], [9.206, 9.679, 24.5], [5.338, 6.192, 20.92], [4.821, 0.585, 18.633], [0.228, 7.853, 19.0], [2.081, 1.217, 19.621], [8.802, 6.088, 16.546], [9.205, 2.678, 24.502], [6.764, 2.676, 24.557], [2.664, 0.923, 24.137], [6.445, 0.926, 22.739], [6.564, 10.26, 16.902], [7.911, 4.425, 24.131], [1.38, 6.161, 18.549], [1.515, 9.672, 24.562], [0.078, 2.675, 23.034], [9.167, 0.932, 22.546], [6.562, 9.702, 19.079], [3.844, 0.814, 20.392], [5.24, 9.697, 20.84], [6.808, 3.073, 17.955], [0.047, 4.751, 18.911], [2.664, 7.922, 24.139], [6.095, 5.29, 17.146], [3.75, 4.402, 20.399], [5.326, 6.176, 23.029], [6.44, 4.426, 22.74], [7.911, 7.925, 24.131], [1.591, 5.621, 16.66], [0.72, 2.616, 18.777], [3.917, 0.926, 22.552], [10.432, 9.625, 20.892], [6.764, 6.176, 24.555], [3.958, 9.678, 24.509], [9.189, 7.996, 20.368], [3.916, 7.93, 22.552], [1.208, 9.726, 19.186], [7.914, 0.926, 24.129], [1.193, 0.925, 22.748], [0.08, 9.673, 23.033], [10.03, 6.205, 20.971], [9.148, 4.373, 20.353], [4.606, 2.63, 20.881], [5.327, 2.675, 23.03], [7.536, 5.766, 19.877], [9.337, 0.391, 14.169], [2.32, 3.884, 19.252], [1.191, 4.426, 22.752], [1.517, 6.173, 24.57], [3.96, 6.176, 24.506], [9.09, 2.895, 18.669], [6.765, 9.676, 24.557], [2.487, 8.162, 17.991], [3.023, 8.638, 15.656], [9.162, 4.431, 22.547], [3.913, 4.43, 22.549], [9.206, 6.175, 24.511], [10.376, 2.678, 20.882], [1.193, 7.92, 22.751], [4.088, 7.934, 20.261], [5.326, 9.676, 23.034], [7.179, 6.878, 17.31], [4.598, 3.396, 17.426], [6.442, 7.927, 22.74], [1.947, 10.209, 17.151], [1.042, 4.858, 15.669], [6.22, 5.559, 20.023], [0.304, 2.37, 13.431], [8.849, 5.573, 10.615], [5.273, 2.264, 14.311], [6.75, 8.13, 15.902], [5.716, 4.146, 17.841], [4.843, 6.279, 13.464], [3.383, 8.066, 14.454], [10.24, 4.416, 15.702], [1.51, 0.833, 16.354], [7.505, 1.068, 18.974], [6.383, 2.99, 14.728], [4.266, 7.027, 14.47], [1.303, 2.004, 16.961], [4.393, 6.446, 12.19], [3.598, 5.128, 10.035], [7.707, 2.539, 18.962], [8.543, 9.08, 12.861], [7.922, 9.701, 20.635], [2.54, 8.921, 16.863], [10.275, 0.634, 18.871], [7.644, 2.894, 20.414], [9.063, 5.11, 15.646], [5.391, 8.012, 18.783], [2.85, 6.327, 20.004], [6.844, 9.476, 15.803], [4.726, 1.44, 15.236], [8.369, 9.984, 13.867]]}, "structure_after_r2SCAN": {"cell_angstrom": [10.5, 10.5, 30.0], "elements": "O O O O O Si Si O O O O O O O Si O O Si O O O Si Si Si Si O O Si O O O Si O Si O O O O O O O Si O O O Si O Si O O Si Si O O Si O Si O O Si Si O O O Si O Si O O Si O Si O O O O Hf Hf O Hf Hf O O O O O O O O Hf O O Hf Hf O Hf O Hf Hf O O O Hf O Hf Hf O Hf O Hf O O O O Hf O Hf Hf O Hf O Hf O Hf O O O O O O O O O O O O O O O Hf Hf Hf O O O B B O O B O B B B O B O O O O O O B O O B O O B O O B O B", "tags": "000100001100000111100001011101001111100100100110101111101101001110011110211212212211111222212122211111211222112122121222111211122212112221212112111111111111111111111111111111", "positions_angstrom": [[8.595, 2.858, 5.43], [7.49, 2.323, 7.74], [4.572, 2.184, 8.024], [1.749, 4.547, 14.485], [8.938, 7.068, 8.681], [7.246, 3.088, 6.331], [4.482, 1.883, 6.435], [7.182, 4.684, 6.614], [7.341, 3.588, 12.304], [4.975, 10.441, 9.595], [0.291, 10.341, 8.094], [3.583, 8.041, 5.978], [9.866, 8.601, 6.388], [5.073, 6.066, 6.542], [10.054, 2.414, 6.032], [5.597, 5.206, 13.632], [8.017, 4.886, 14.495], [4.828, 1.585, 9.525], [3.571, 1.953, 10.477], [5.875, 2.416, 5.751], [7.478, 7.368, 6.58], [3.532, 6.531, 6.582], [8.811, 2.454, 8.662], [4.753, 6.139, 10.551], [6.568, 6.095, 7.117], [8.242, 3.513, 9.752], [2.798, 9.362, 10.761], [3.508, 2.082, 12.084], [2.935, 6.519, 8.103], [0.312, 4.712, 12.221], [10.207, 0.818, 5.694], [3.209, 9.513, 6.566], [2.56, 3.345, 12.349], [2.368, 9.79, 12.26], [7.808, 8.087, 18.168], [7.125, 10.242, 14.311], [9.087, 1.164, 9.577], [2.65, 5.409, 5.768], [6.499, 6.269, 8.738], [6.043, 2.396, 10.229], [4.184, 0.282, 6.19], [2.167, 3.931, 6.309], [1.009, 5.665, 9.878], [8.343, 9.506, 8.207], [10.048, 2.59, 7.642], [7.85, 6.522, 9.756], [4.9, 2.392, 12.853], [9.527, 10.202, 9.104], [6.131, 5.138, 10.704], [0.786, 3.398, 5.606], [1.228, 3.761, 13.153], [9.06, 8.338, 11.488], [9.734, 9.355, 10.434], [4.647, 7.682, 9.872], [10.4, 5.774, 11.09], [2.064, 4.099, 7.944], [3.927, 9.15, 9.606], [0.813, 10.271, 12.364], [1.741, 9.798, 5.97], [6.824, 4.166, 13.739], [8.673, 8.107, 7.412], [3.147, 9.31, 8.168], [10.254, 7.256, 11.756], [2.76, 8.582, 13.26], [0.154, 0.787, 13.462], [3.262, 2.797, 5.905], [2.335, 5.307, 9.015], [7.666, 7.73, 10.83], [3.119, 0.648, 12.706], [6.933, 3.653, 10.742], [0.707, 0.158, 14.864], [0.245, 10.005, 6.504], [3.844, 2.532, 24.016], [2.59, 9.355, 20.205], [5.612, 4.626, 18.994], [1.402, 2.531, 24.076], [8.821, 0.854, 19.924], [2.552, 4.281, 23.651], [9.052, 7.78, 22.062], [5.447, 1.611, 16.836], [-0.037, 6.03, 22.552], [9.092, 9.536, 24.012], [5.236, 6.229, 20.469], [4.598, 0.387, 18.188], [0.066, 7.786, 18.556], [1.939, 1.098, 19.206], [8.562, 6.074, 16.476], [9.092, 2.535, 24.015], [6.65, 2.533, 24.069], [2.551, 0.78, 23.65], [6.332, 0.783, 22.251], [6.378, 10.116, 16.52], [7.798, 4.282, 23.643], [1.064, 5.961, 18.504], [1.402, 9.529, 24.075], [-0.035, 2.532, 22.546], [9.054, 0.789, 22.058], [6.389, 9.565, 18.637], [3.692, 0.67, 19.964], [5.102, 9.53, 20.343], [6.802, 3.111, 17.492], [-0.223, 4.478, 18.358], [2.551, 7.779, 23.652], [5.83, 5.206, 16.726], [3.722, 4.227, 19.842], [5.213, 6.033, 22.542], [6.327, 4.283, 22.252], [7.798, 7.782, 23.644], [1.446, 5.716, 16.571], [0.582, 2.452, 18.348], [3.804, 0.783, 22.064], [10.239, 9.477, 20.462], [6.651, 6.033, 24.068], [3.844, 9.535, 24.022], [8.981, 7.826, 19.851], [3.803, 7.787, 22.065], [1.075, 9.61, 18.907], [7.801, 0.783, 23.642], [1.08, 0.782, 22.26], [-0.033, 9.53, 22.545], [10.152, 6.035, 20.372], [9.015, 4.2, 19.913], [4.517, 2.48, 20.4], [5.214, 2.532, 22.543], [7.554, 5.859, 19.738], [9.042, 0.702, 13.407], [2.054, 3.809, 18.982], [1.078, 4.283, 22.265], [1.404, 6.03, 24.083], [3.847, 6.033, 24.019], [8.945, 2.575, 18.335], [6.652, 9.533, 24.07], [2.57, 8.216, 17.926], [3.144, 8.588, 15.592], [9.049, 4.289, 22.06], [3.8, 4.287, 22.062], [9.092, 6.032, 24.024], [10.234, 2.527, 20.441], [1.08, 7.777, 22.263], [3.869, 7.834, 19.714], [5.213, 9.534, 22.546], [6.779, 6.905, 16.809], [4.467, 3.266, 17.498], [6.329, 7.784, 22.253], [1.735, 10.045, 16.861], [0.956, 5.009, 15.518], [6.226, 5.609, 19.724], [0.475, 2.353, 13.386], [8.871, 5.546, 10.589], [5.216, 2.173, 14.164], [6.622, 8.104, 15.274], [5.659, 4.101, 17.562], [4.706, 6.182, 13.344], [3.329, 8.013, 14.357], [10.137, 4.663, 15.361], [1.199, 0.595, 16.042], [7.168, 1.008, 18.545], [6.309, 2.884, 14.652], [4.106, 6.893, 14.358], [1.153, 1.837, 16.536], [4.373, 6.504, 12.071], [3.628, 5.102, 9.985], [7.525, 2.454, 18.555], [8.547, 8.964, 12.872], [7.786, 9.574, 20.137], [2.536, 8.883, 16.725], [10.127, 0.47, 18.452], [7.45, 2.842, 19.989], [8.899, 5.218, 15.494], [5.288, 7.828, 18.254], [2.748, 6.152, 19.692], [6.696, 9.455, 15.356], [4.57, 1.398, 15.065], [8.226, 10.111, 13.513]]}, "run_times": ["melt and quench of 2 cells with the learned potential PET-MAD, 64 runs (174 atoms): 2,327 to 4,877 s each on 4 vCPUs (AMD EPYC, Intel Xeon).", "r²SCAN relaxation, 128 runs (174 atoms): 106 to 581 s each on 16 vCPUs (AMD EPYC, Intel Xeon).", "HSE06 single point, 4 runs (174 atoms): 406 to 969 s each on 16 vCPUs (AMD EPYC, Intel Xeon)."]}